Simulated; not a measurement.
{"formula": "Cs2MoI2Cl4", "space_group": "I4/mmm", "property": "Bader charges", "method": {"name": "r²SCAN+U+rVV10 (U = 2.7 eV on Mo), with Bader's analysis of the density", "program": "our DFT code", "known_error": "In our tests on over 100 crystals, our DFT code's and VASP's mean charges of an element differed by 0.01 e in the median, and by about 0.3 e at most, in perchlorates, where our DFT code's match a calculation with all the electrons."}, "notes": ["A Bader charge is not an oxidation state: in a salt it's usually smaller, and in an alloy it also counts how the atoms share the space.", "Our own script averages the atoms' charges, and gives any maximum of the density on a bond between two like atoms of a non-metal or metalloid to those atoms.", "The values leave out spin–orbit coupling.", "The remaining notes are on the crystal's structure and ground state.", "r²SCAN+U+rVV10 can choose the wrong magnetic order, or give one to a crystal that really has none."], "caution": "The crystal's structure or ground state is in some doubt; see the notes after the results.", "structure": {"cell": {"a": 7.745, "c": 10.242}, "sites": [["Cs", "4d", 0, 0.5, 0.25], ["Mo", "2a", 0, 0, 0], ["I", "4e", 0, 0, 0.2742], ["Cl", "8h", 0.218, 0.218, 0]], "relaxed_in": "r²SCAN+U+rVV10 (U = 2.7 eV on Mo)", "starting_structure": "a calculated one from the Alexandria database"}, "values": {"mean_charges_e": {"Cs": 0.86, "Mo": 1.81, "I": -0.5, "Cl": -0.63}, "mean_basin_volumes_Å3": {"Cs": 37.8, "Mo": 13.4, "I": 45.8, "Cl": 31.6}}, "ground_state": {"method": "r²SCAN+U+rVV10", "program": "our DFT code", "energy_above_hull_meV_per_atom": 78, "magnetic_order": "antiferromagnetic"}, "notes_on_the_results": {"notes": ["The remaining notes are on the crystal's structure and ground state.", "The gap in r²SCAN+U+rVV10 may be too narrow, but a U on Mo or W can also open a gap in a crystal that is really a metal."]}, "run_times": {"this_property": ["Our DFT code, r²SCAN+U+rVV10 single point with Bader charges (18 atoms, 64 k-points, spin-polarised): 34 s on 16 vCPUs (Intel Xeon)."]}}